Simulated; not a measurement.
{"property": "core-level binding energies and their shifts (XPS)", "surface": "TiN(111), with a full layer of NH in the places of the next N", "species": "What this step leaves on the surface.", "step": "First ligand exchange, on TiN(111), with a full layer of NH in the places of the next N: SiH₂(NEt₂)₂ binds at N–H and loses NEt₂ as HNEt₂", "equation": "N–H* + SiH₂(NEt₂)₂ → N–SiH₂(NEt₂)* + HNEt₂", "notation": "A star marks what is bound to the surface. NEt₂ is diethylamido.", "molecules": ["SiH₂(NEt₂)₂, bis(diethylamino)silane (BDEAS)", "HNEt₂, diethylamine"], "structure_from": "r²SCAN+rVV10 in our DFT code relaxed it, after a search with a learned potential. In that functional the step's energy is -0.82 eV, where a negative one is downhill. That doesn't show that the step occurs, and the product may have lower forms.", "series": ["Core levels after a step on several surfaces: SiH₂(NEt₂)₂ binds at X–H and loses NEt₂ as HNEt₂, changing the surface", "Core levels after a step on TiN(111), with a full layer of NH in the places of the next N: SiH₂L₂ binds at N–H and loses L as HL, changing the ligand L"], "slab": "The slab was cut from the bulk crystal, with 7 atomic layers, of which 4 are Ti. The lowest 3 are held at the bulk's places. A held layer of O covers its back. Here its cell has 48 Ti, 49 N, 12 O, 23 H, Si and 4 C in all, on 0.93 nm², which makes 1.08 of the added species per nm². The full, ordered layer is an idealised ending.", "definition": "A binding energy is the energy that takes one electron out of that atom's core shell, with the other electrons relaxed and the nuclei held, as in the main line of an X-ray photoelectron spectrum (XPS). It counts from the Fermi level. For a shift from a gas, the clean face's work function is added. A shift is this line less the other, so that a positive one is a higher binding energy. Its initial-state part is the change in the depth of the shell's Kohn–Sham level without a hole, and its final-state part is the rest, which is negative where the hole is better screened. Satellites, multiplets and vibrations are left out.", "method": "Plane-wave PAW DFT in VASP 6.6.1, in r²SCAN, RPBE and PBEsol, all on that one structure, with a cutoff of 450 eV, real-space projectors, Gaussian smearing of 0.15 eV, a shifted 3×3 mesh, and the Coulomb kernel cut off across the vacuum. The PAW files are Ti_sv, N_GW, O, H, Si_GW and C. Each energy is the difference of two self-consistent total energies, with and without the hole (ΔSCF). The hole is spherical and has no spin, and the rest of the core is frozen. The runs have no spin. The electron goes to the Fermi level. Our own classical correction, for a charge and its mirror image with the calculated dipole, takes out the repulsion of the hole's periodic images. Charges are Bader's, from critic2, and count the hole's own. They're only a rough guide to a shift, since a hole makes its atom's basin swell, and the border between two atoms of one element moves easily. So a species' gain of Bader electrons overstates what the hole draws from the slab, most of all where its atom is bonded to the surface. A bond here is a distance within about 0.4 Å of the sum of two covalent radii. For H that is 0.3 Å, so a line's fragment may be named without an H that bridges to the surface.", "scale": "The calculation gives only differences, so each functional is made to match one measured line of each element, which no shift depends on: Si 2p3/2 at 107.1 eV in SiH4 gas (our estimate from the 107.3 eV that Ozaki et al., 2016 give for Si 2p, which we take for the doublet's centre); N 1s at 405.52 eV in NH3 gas (as given by Jana and Herbert, 2023); C 1s at 290.84 eV in CH4 gas (as given by Wang and Chong, 2025); Ti 2p3/2 at 453.8 eV from the Fermi level in titanium (as given by the X-Ray Data Booklet).", "known_errors": "Our lab check was on faces of metals, clean and with atoms or small molecules. r²SCAN missed 19 measured shifts of the substrate's own top atoms by 0.07 eV on average, or 20% of their mean size (RPBE by 0.06 eV and PBEsol by 0.06 eV), and by 0.1 at most, and had the right sign in 15 of the 15 of 0.2 eV or more. It missed 34 binding energies by 0.20 eV on average, or 0.05% (RPBE by 0.26 eV and PBEsol by 0.27 eV), and by 0.7 at most. In a change of those from one species or surface to another it missed by 0.29 eV, or 23% of the changes' mean size. That met our own marks. It had no case like this one, with such a species on this sort of substrate, so these values' errors may be larger. The scale of Ti is set in a metallic crystal, and carries over to other materials less well. On such scales r²SCAN's binding energies of gases were off from measurements by -0.1 to +0.1 eV for Sn, -1.2 to -0.3 eV for Ti, -1.1 to -0.3 eV for Cr, +0.3 to +0.4 eV for Fe and +0.2 to +0.9 eV for Co (at most 0.3%), and no other element was tested. A distance between such a line and another element's has that error too, and shifts between like compounds should be surer. On the molecules by which we chose the PAW files, r²SCAN's shifts differed on average from those of all-electron PySCF, whose whole core relaxes, by 0.18 eV for Si (7%; 6 molecules; 0.11 eV in the final-state part alone), 0.04 eV for N (1%; 8 molecules; 0.02 eV in the final-state part alone), 0.05 eV for C (1%; 10 molecules; 0.03 eV in the final-state part alone) and 0.09 eV for Ti (3%; 3 molecules; 0.10 eV in the final-state part alone). In tests on Al, Cu or Ru, a line moved by 0.02 eV on average and 0.07 at most with the holes twice as far apart, at the same coverage (6 holes, in PBEsol); by 0.01 eV on average and 0.02 at most with a finer k-mesh (6 holes, in PBEsol); by 0.04 eV on average and 0.14 at most with a cutoff of 600 eV and exact projectors (6 holes, in r²SCAN). At the top of a tall species the holes' distance moved one by 0.11 eV. No thicker slab of a metal was tested. No shift of a surface species from a free molecule was checked against measurements, and such a one also has the error of the face's vacuum level. The lines are for this coverage, and include the field of the species in the other cells. In three PBEsol tests outside metals, a quarter of the coverage moved a line by 0.14 to 0.37 eV, or 14 to 27% of the species' change to the vacuum level. A line also depends on its structure: bonds 0.02 Å shorter moved one molecule's Hf 4f by 0.22 eV.", "substrate": {"about": "Its own lines are of a hole in a supercell of 128 atoms of the bulk crystal, at the slab's calculated lattice. The scales' crystals have lattices of their own, so even a pure metal's line can differ a little from the one that sets its scale.", "binding_energy_eV": {"Ti 2p3/2": {"r²SCAN": 454.73, "RPBE": 454.75, "PBEsol": 454.76}, "N 1s": {"r²SCAN": 397.22, "RPBE": 397.22, "PBEsol": 397.43}}, "clean_face's_work_function_eV": {"r²SCAN": 2.43, "RPBE": 2.39, "PBEsol": 2.54}, "work_function_with_the_species_in_r²SCAN_eV": 2.75}, "lines": [{"line": "Si 2p3/2", "atom": "Si1", "which_is": "Si in C4H12NSi, bonded to 2 H and N, and to N of the surface", "atoms_like_it_with_itself": 1, "bond_lengths_ang": {"H": [1.5, 1.5], "N": [1.74], "surface N": [1.7]}, "height_over_the_clean_face's_outermost_heavy_atom_ang": 1.8, "doubt": "With a hole in every cell the work function is under 2 eV, so the species probably draws too many electrons. In one such test, putting the holes twice as far apart cut those by 30%, and the line by 0.11 eV.", "binding_energy_eV": {"r²SCAN": 101.24, "RPBE": 101.13, "PBEsol": 101.09}, "shifts": [{"from": "free SiH2(NEt2)2's Si bonded to 2 H and 2 N", "eV": {"r²SCAN": -2.44, "RPBE": -2.51, "PBEsol": -2.43}, "initial-state_part_in_r²SCAN_eV": -0.55, "final-state_part_in_r²SCAN_eV": -1.89}], "in_r²SCAN": {"bader_charge_without_and_with_the_hole_e": [2.86, 2.39], "species'_gain_of_bader_electrons_with_the_hole": 0.59, "correction_for_the_hole's_images_already_included_eV": -0.08}}, {"line": "N 1s", "atom": "N2", "which_is": "N in C4H12NSi, bonded to 2 C and Si", "atoms_like_it_with_itself": 1, "bond_lengths_ang": {"C": [1.46, 1.46], "Si": [1.74]}, "height_over_the_clean_face's_outermost_heavy_atom_ang": 2.7, "doubt": "With a hole in every cell the work function is under 2 eV, so the species probably draws too many electrons. In one such test, putting the holes twice as far apart cut those by 30%, and the line by 0.11 eV.", "binding_energy_eV": {"r²SCAN": 399.39, "RPBE": 399.28, "PBEsol": 399.41}, "shifts": [{"from": "the substrate's own line", "eV": {"r²SCAN": 2.17, "RPBE": 2.06, "PBEsol": 1.98}, "initial-state_part_in_r²SCAN_eV": 0.02, "final-state_part_in_r²SCAN_eV": 2.15}, {"from": "free SiH2(NEt2)2's N bonded to 2 C and Si", "eV": {"r²SCAN": -1.71, "RPBE": -1.82, "PBEsol": -1.76}, "initial-state_part_in_r²SCAN_eV": -0.44, "final-state_part_in_r²SCAN_eV": -1.27}], "in_r²SCAN": {"bader_charge_without_and_with_the_hole_e": [-1.53, -1.32], "species'_gain_of_bader_electrons_with_the_hole": 0.37, "correction_for_the_hole's_images_already_included_eV": -0.12}}, {"line": "C 1s", "atom": "C3", "which_is": "C in C4H12NSi, bonded to 2 H, N and C", "atoms_like_it_with_itself": 2, "bond_lengths_ang": {"H": [1.09, 1.1], "N": [1.46], "C": [1.53]}, "height_over_the_clean_face's_outermost_heavy_atom_ang": 3.3, "doubt": "With a hole in every cell the work function is under 2 eV, so the species probably draws too many electrons. In one such test, putting the holes twice as far apart cut those by 30%, and the line by 0.11 eV.", "binding_energy_eV": {"r²SCAN": 287.15, "RPBE": 286.98, "PBEsol": 287.02}, "shifts": [{"from": "free SiH2(NEt2)2's C bonded to 2 H, N and C", "eV": {"r²SCAN": -1.57, "RPBE": -1.71, "PBEsol": -1.63}, "initial-state_part_in_r²SCAN_eV": -0.33, "final-state_part_in_r²SCAN_eV": -1.24}], "in_r²SCAN": {"bader_charge_without_and_with_the_hole_e": [0.39, -0.76], "species'_gain_of_bader_electrons_with_the_hole": 0.49, "correction_for_the_hole's_images_already_included_eV": -0.09}}, {"line": "C 1s", "atom": "C4", "which_is": "C in C4H12NSi, bonded to 3 H and C", "atoms_like_it_with_itself": 2, "bond_lengths_ang": {"H": [1.09, 1.09, 1.09], "C": [1.53]}, "height_over_the_clean_face's_outermost_heavy_atom_ang": 4.7, "doubt": "With a hole in every cell the work function is under 2 eV, so the species probably draws too many electrons. In one such test, putting the holes twice as far apart cut those by 30%, and the line by 0.11 eV. The hole draws much of an electron from the slab, although it lies over 4 Å above the surface. That state may be weak in a spectrum, whose main line would then lie higher.", "binding_energy_eV": {"r²SCAN": 286.43, "RPBE": 286.19, "PBEsol": 286.28}, "shifts": [{"from": "free SiH2(NEt2)2's C bonded to 3 H and C", "eV": {"r²SCAN": -1.33, "RPBE": -1.58, "PBEsol": -1.4}, "initial-state_part_in_r²SCAN_eV": -0.3, "final-state_part_in_r²SCAN_eV": -1.03}], "in_r²SCAN": {"bader_charge_without_and_with_the_hole_e": [0.04, -1.19], "species'_gain_of_bader_electrons_with_the_hole": 0.7, "range_of_the_like_atoms'_initial-state_shifts_from_this_one_eV": [0.0, 0.1], "correction_for_the_hole's_images_already_included_eV": -0.03}}, {"line": "N 1s", "atom": "N5", "which_is": "surface N bonded to 3 Ti, and to Si of the species", "atoms_like_it_with_itself": 1, "bond_lengths_ang": {"Ti": [2.06, 2.06, 2.07], "species Si": [1.7]}, "height_over_the_clean_face's_outermost_heavy_atom_ang": 0.1, "binding_energy_eV": {"r²SCAN": 396.42, "RPBE": 396.39, "PBEsol": 396.59}, "shifts": [{"from": "the substrate's own line", "eV": {"r²SCAN": -0.79, "RPBE": -0.82, "PBEsol": -0.84}, "initial-state_part_in_r²SCAN_eV": -1.19, "final-state_part_in_r²SCAN_eV": 0.4}], "in_r²SCAN": {"bader_charge_without_and_with_the_hole_e": [-1.88, -1.54], "correction_for_the_hole's_images_already_included_eV": -0.01}}], "agreement_of_the_functionals": {"shifts_whose_sign_they_agree_on": 6, "shifts_whose_sign_they_disagree_on": 0, "their_mean_span": "0.14 eV, or 8% of the shifts' mean size"}, "clean_face's_top_atoms'_binding_energies_in_r²SCAN_eV": ["N bonded to H and 3 Ti, 0.0 Å deep: 396.56", "N bonded to 6 Ti, 2.3 Å deep: 397.12"], "structure": {"about": "In Å, with z along the outward normal. The atoms with lines are numbered, and the rest of the species and the slab's nearest atoms follow.", "cell_ang": [[10.347, 0.0, 0.0], [-5.174, 8.961, 0.0], [0.0, 0.0, 25.0]], "atoms": ["Si1 0.00 0.00 0.00", "N2 -0.69 1.30 0.93", "C3 0.19 2.30 1.52", "C4 0.58 2.03 2.97", "N5 -0.05 0.09 -1.70", "H -0.72 -1.22 0.48", "H 1.42 -0.07 0.47", "C -2.79 2.41 1.71", "C -1.98 1.13 1.59", "H -2.93 2.89 0.73", "H -2.32 3.14 2.37", "H -3.78 2.19 2.12", "H -1.87 0.69 2.59", "H -2.55 0.40 1.01", "H 1.10 2.35 0.91", "H -0.26 3.30 1.45", "H -0.29 2.04 3.63", "H 1.06 1.05 3.06", "H 1.28 2.79 3.33", "H -2.54 1.61 -0.78", "Ti -1.77 0.08 -2.83", "Ti 0.82 1.58 -2.83", "Ti 0.82 -1.41 -2.83", "H 2.57 -1.41 -0.76", "H -0.06 -2.93 -0.76", "H -0.16 3.03 -0.77", "H -2.63 -1.46 -0.76", "H 2.56 -4.37 -0.76", "H 2.59 1.54 -0.76", "H -0.04 -5.89 -0.75", "N 2.55 -1.42 -1.77", "N -2.63 1.58 -1.79", "N -0.04 -2.91 -1.77", "N -0.90 1.57 -4.07", "N -0.91 -1.41 -4.07", "N 1.68 0.08 -4.07", "N -2.63 -1.41 -1.77", "N -0.05 3.08 -1.78", "N 2.54 1.58 -1.77", "N 2.54 -4.40 -1.78", "H 2.54 4.56 -0.75", "H -5.22 0.08 -0.75", "N -0.04 -5.89 -1.77"]}, "run_times": ["the ground state of a slab in VASP, in PBEsol and then RPBE and then r²SCAN (137 atoms): 3,852 s on 16 vCPUs (AMD EPYC).", "a core hole of a slab in VASP, in PBEsol and then RPBE and then r²SCAN, 5 runs (137 atoms): 2,770 to 4,185 s each on 16 vCPUs (AMD EPYC, Intel Xeon)."]}